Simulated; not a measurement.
{"formula": "CrTa3Se6", "space_group": "P6_322", "property": "magnetocrystalline anisotropy and orbital moments", "method": {"name": "r²SCAN with spin–orbit coupling, in the projected form, by second variation, summed by tetrahedra, without the spins' canting", "program": "dft", "known_error": "On 20 ferromagnetic metals in our tests, given their measured structures and orders, it had the measured easy direction for 16 and the anisotropy constant within a factor of two for 10, but another order can reverse its sign. r²SCAN has no unique form for spins that can tilt. On 60 random magnets with small cells, in the DFT code but with smearing, older PAW data and coarser k-meshes, the spin–orbit part in its multicollinear form, which we trust less, differed from the projected form's by a median of 21%, and had the other sign for 6."}, "notes": ["With so heavy an element, second variation can be a third off a self-consistent result.", "The anisotropy is for 0 K, and includes the dipolar energy. We haven't tested the orbital moments against measurements.", "An element's sites are numbered as they come in the structure.", "The remaining notes are on the crystal's structure and ground state.", "Without a U, r²SCAN can turn an insulating sulfide or selenide with moments into a metal, as r²SCAN did GaV₄S₈ in our tests, though most such metals had no gap in HSE06 either.", "r²SCAN can give a metal moments that are too large, or that the real one lacks, and can choose the wrong order."], "structure": {"cell": {"a": 6.006, "c": 12.948}, "sites": [["Cr", "2c", "1/3", "2/3", 0.25], ["Ta", "2a", 0, 0, 0], ["Ta", "4f", "1/3", "2/3", 0.5007], ["Se", "12i", 0.0037, 0.3331, 0.8713]], "relaxed_in": "r²SCAN", "starting_structure": "a calculated one from the Materials Project"}, "values": {"anisotropy_constant_MJ_per_m3": -2.47, "anisotropy_energy_meV_per_magnetic_atom": -3.1, "easy_plane_at_right_angles_to": "c", "direction_is_clear_of_the_k_point_error": true, "spin_magnetisation_T": 0.18, "orbital_moments_μB": {"spins along c": {"Cr": 0.013, "Ta1": 0.036, "Ta2": 0.033, "Se": 0.002}, "spins along [120]": {"Cr": 0.043, "Ta1": 0.006, "Ta2": 0.001, "Se": 0.005}}}, "ground_state": {"method": "r²SCAN", "program": "dft", "energy_above_hull_meV_per_atom": 0, "magnetic_order": "ferromagnetic"}, "notes_on_the_results": {"notes": ["Spin–orbit coupling is added to the collinear state by second variation. In r²SCAN the spin moments within atomic spheres are Cr 3.19, Ta2 −0.09 μB.", "The spins lie in the plane at right angles to c. Along c they cost 3.12 meV per magnetic atom more, so K = −2.47 MJ/m³, to within about 0.09 from the k-points and how they are summed. The order has less symmetry than the crystal, and these directions are for one of its domains.", "In meV per magnetic atom, the energy along [120] less that along c is made of −2.88 from spin–orbit coupling in second variation with smearing, −0.23 from removing the smearing and −0.01 from the dipolar fields between the atoms (without a sample's shape). Half the change in each element's spin–orbit energy is Cr −0.09, Ta −1.61, Se −0.64. That splits what two elements cause together equally between them, and would add up to the first part if second order were exact.", "Orbital moments are means over a site's atoms, projected on orthogonalised (Löwdin) atomic orbitals, in second variation, and positive where parallel to the atom's spin.", "The anisotropy field 2|K|/M would be 35.1 T, but no field, magnetic hardness or energy product is given as a value where μ₀M is under 0.2 T.", "The dipolar part is summed over the spin density of the run without spin–orbit coupling. It leaves out each atom's field on itself, taking an atom to be all the points that lie nearest to it. With touching spheres as the atoms, it would be −0.02 meV per magnetic atom, in place of −0.01.", "In its projected form, r²SCAN sees the spin density only along the direction that is being tested, so a tilt of the spins away from that direction has no exchange field. Symmetry lets the spins cant when they lie along some of these directions. The projected form leaves out the energy of that canting, which can exceed the whole anisotropy, and reverse its sign.", "The finest k-mesh has 2,916 points. The directions' energies are summed on it by tetrahedra, which have no smearing but converge more slowly with the k-mesh. The density, the spin and orbital moments and the elements' shares have a Gaussian smearing of 0.1 eV. The PAW data and the cutoff, of 528 eV, are the defaults of the DFT code."]}, "run_times": {"this_property": ["r²SCAN single point (20 atoms, 108 k-points, spin-polarised): 91 s on 8 vCPUs (Intel Xeon).", "NumPy and SciPy, dipolar sum over the spin density: 18 s on 8 vCPUs (Intel Xeon).", "r²SCAN single point with force-theorem magnetic anisotropy, continued from the converged state, 2 runs (20 atoms, 108 k-points, spin-polarised): 15 min (864-point k-mesh for the non-self-consistent bands) and 32 min (2,916-point k-mesh for the non-self-consistent bands) on 8 vCPUs (Intel Xeon).", "Together these used 6.5 vCPU-hours."]}}